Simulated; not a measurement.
{"formula": "Rh4IrCu", "space_group": "C2/m", "property": "band gap", "method": {"name": "HSE06, without phonons or spin–orbit coupling", "program": "dft", "known_error": "In our tests HSE06 closed several narrow gaps, of up to 0.3 eV, and an optical one of 0.75 eV. A zero can also be false where the real crystal has a lower symmetry."}, "notes": ["The remaining notes are on the crystal's structure and ground state.", "The magnetic orders were compared without spin–orbit coupling, which is strong on Rh, and can change which is lowest."], "caution": "The crystal's structure or ground state is in some doubt; see the notes after the results.", "values": {"band_gap_eV": 0.0}, "structure": {"cell": {"a": 8.472, "b": 3.783, "c": 5.342, "beta": 108.36}, "sites": [["Rh", "4i", 0.3322, 0, 0.1654], ["Rh", "4i", 0.3346, 0, 0.6649], ["Ir", "2a", 0, 0, 0], ["Cu", "2c", 0, 0, 0.5]], "relaxed_in": "r²SCAN", "starting_structure": "a calculated one from the Alexandria database"}, "ground_state": {"method": "r²SCAN", "program": "dft", "energy_above_hull_meV_per_atom": 70, "band_gap_eV": 0.0, "band_gap_with_spin_orbit_eV": 0.0, "magnetic_order": "ferromagnetic"}, "notes_on_the_results": {"notes": ["Neither spin has a gap at the Fermi level in HSE06.", "The remaining notes are on the crystal's structure and ground state.", "DFT often gives a metal weak moments that the real one lacks, so this one's may not be real."]}, "run_times": {"this_property": ["HSE06 single point with band energies (6 atoms, 196 k-points, bands at 13 k-points, spin-polarised): 81 s on 16 vCPUs (Intel Xeon).", "HSE06 single point (6 atoms, 196 k-points, spin-polarised): 17 s on 16 vCPUs (AMD EPYC).", "Together these used 26 vCPU-minutes."]}}